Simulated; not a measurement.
{"formula": "La2NiAs", "space_group": "Cmcm", "property": "orbital make-up of the electronic states", "method": {"name": "r²SCAN+rVV10, with Löwdin's projections of the states", "program": "our DFT code", "known_error": "In our tests on 61 crystals, our DFT code and VASP agreed within 0.05 eV on a centre and 1 point on a share nine times in ten, but another choice of orbitals often changes a share by 10 to 60% of itself, and typically moves a centre by 0.1 eV, or by 0.3 for an early metal's d and 0.7 for a metal's p."}, "notes": ["Our DFT code projects the states on free atoms' orbitals, made orthogonal by Löwdin's method, and our own script averages over energy, so counts and shares are approximate.", "A shell's centre is the mean energy of the middle 80% of its filled states, over all its element's atoms, and its marks are the means around their 10% and 90% points. Its count includes its share of the bonds, so a formally empty shell has one too.", "Energies are from the Fermi level, and states are counted down to −12 eV, or −17 for La 5d, As 4s and As 4p. A shell may have gaps between its marks, so its centre is a mean and needn't be a level. Weight in a distant band can pull a mark far out, and the centre too.", "Densities of states are of both spins, and are converged to about 5%, except beside narrow peaks and in dips. Those at the Fermi level are averaged over about 0.1 eV, so beside a steep edge they take in its tail.", "The rest of the states lies in shells that aren't named, such as most elements' outer s, or in no orbital, as between the atoms. Most metals' empty p shells aren't projected on, so their neighbours' counts and shares take in part of that weight.", "The d shell of La is wide enough to take in part of the neighbours' states, so its weight in the filled states and at the Fermi level can be too high.", "The f shell of La is empty in the free atom, so its count is mixed in from other states, and its weight in the filled states and at the Fermi level depends much on the projection."], "structure": {"cell": {"a": 4.196, "b": 24.054, "c": 4.313}, "sites": [["La", "4c", 0, 0.0618, 0.25], ["La", "4c", 0, 0.3126, 0.25], ["Ni", "4c", 0, 0.4781, 0.25], ["As", "4c", 0, 0.1862, 0.25]], "relaxed_in": "r²SCAN+rVV10", "starting_structure": "a calculated one from the Alexandria database"}, "values": {"filled_shells": {"La 5d": {"electrons_per_atom": 2.1, "centre_eV": -2.14, "lower_mark_eV": null, "upper_mark_eV": -0.3}, "La 4f": {"electrons_per_atom": 0.2, "centre_eV": -1.84, "lower_mark_eV": -3.8, "upper_mark_eV": -0.4}, "Ni 3d": {"electrons_per_atom": 8.9, "centre_eV": -1.74, "lower_mark_eV": -2.6, "upper_mark_eV": -0.8}, "As 4s": {"electrons_per_atom": 1.4, "centre_eV": -10.28, "lower_mark_eV": -10.6, "upper_mark_eV": -9.8}, "As 4p": {"electrons_per_atom": 3.7, "centre_eV": -2.39, "lower_mark_eV": -3.3, "upper_mark_eV": -1.6}}, "states_at_the_fermi_level_per_eV_per_atom": 0.61, "mean_states_per_eV_per_atom_in_ranges_from_the_fermi_level": {"−1.5 to 0 eV": 0.85, "−0.3 to 0 eV": 0.62, "0 to 0.3 eV": 0.58, "0 to 1.5 eV": 0.93}, "shares_at_the_fermi_level_percent": {"La 5d": 56, "Ni 3d": 21, "La 4f": 5, "As 4p": 2, "the rest": 16}, "states_at_the_fermi_level_per_eV_per_atom_of_its_element": {"La 5d": 0.69, "La 4f": 0.055, "Ni 3d": 0.52, "As 4s": 0.006, "As 4p": 0.054}}, "ground_state": {"method": "r²SCAN+rVV10", "program": "our DFT code", "energy_above_hull_meV_per_atom": 79, "magnetic_order": "none"}, "notes_on_the_results": {"notes": ["Part of La 5d lies far down, among the s bands, which pull its lower mark down to −5.6 eV, so that isn't given as a value.", "Within 1.5 eV of the Fermi level the density of states, per eV and atom and averaged over about 0.1 eV, is highest (1.48) at +1.40 eV. Within 1.5 eV of the Fermi level it is lowest (0.41) at −0.35 eV."]}, "run_times": {"this_property": ["Our DFT code, r²SCAN+rVV10 single point with density of states (8 atoms, 648 k-points, 3,840-point k-mesh for the density of states): 56 s on 16 vCPUs (AMD EPYC)."]}}